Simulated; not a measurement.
{"formula": "IrSbTe", "space_group": "P2_13", "property": "point defect", "of": {"defect": "N on Te's site"}, "method": {"name": "r²SCAN supercell at one k-point, searched from several starting structures in PBEsol, corrected for its size, and set against HSE06's band edges", "program": "VASP 6.6.1, with our DFT code for the band edges and the permittivity, and pydefect 0.10.1 for the correction", "known_error": "Twenty-four acceptors' levels were 0.26 eV from measured ones on average, and mostly too deep; formation energies were 0.5 eV off for Schottky and Frenkel pairs, nearly all in halides, and a like calculation of neutral oxygen vacancies was 0.8 eV off."}, "notes": ["N₂ is taken as no richer than at 1000 K and 1 bar, and all else is at 0 K."], "caution": "Some of these results are doubtful; see the notes after them.", "values": {"host_band_gap_eV": 1.26, "stable_charges": [3, 1, 0, -1], "further_charges_may_be_stable": true, "transition_levels": [{"charges": "+3/+1", "above_valence_band_eV": 0.19, "below_conduction_band_eV": 1.07}, {"charges": "+1/0", "above_valence_band_eV": 0.24, "below_conduction_band_eV": 1.02}, {"charges": "0/-1", "above_valence_band_eV": 0.59, "below_conduction_band_eV": 0.67}], "formation_energy_with_fermi_level_at_valence_band_top_eV": {"+3": 4.27, "+2": 4.5, "+1": 4.64, "0": 4.89, "-1": 5.48}, "formation_energy_with_fermi_level_in_mid_gap_eV": 4.85, "growth_for_these_energies": {"favours_the_defect": "most", "chemical_potentials_from_elements_at_0_K_eV": {"N": -1.03, "Te": -0.79}, "in_equilibrium_with": ["elemental Ir", "N₂ gas at 1000 K and 1 bar", "solid IrSb₂ from the Materials Project"]}, "unpaired_electrons": {"+3": 0, "+1": 0, "0": 1, "-1": 0}, "capture_of_a_carrier": {"charge_before": 0, "captures": "electron", "zero_phonon_line_eV": 0.67, "relaxation_energy_eV": 0.52, "mean_phonon_energy_meV": 23, "huang_rhys_factor": 22.2, "classical_barrier_to_nonradiative_capture_eV": 0.01, "emission_peak_if_radiative_eV": null, "emission_width_at_300_K_eV": null}}, "structure": {"cell": {"a": 6.448}, "sites": [["Ir", "4a", 0.0021, 0.0021, 0.0021], ["Sb", "4a", 0.6268, 0.6268, 0.6268], ["Te", "4a", 0.3749, 0.3749, 0.3749]], "relaxed_in": "r²SCAN", "starting_structure": "a calculated one from the Materials Project"}, "ground_state": {"method": "r²SCAN", "program": "our DFT code", "energy_above_hull_meV_per_atom": 0, "magnetic_order": "none"}, "notes_on_the_results": {"notes": ["Charges from +3 to −1 were calculated, in a supercell of 48 atoms whose images lie 11.2 Å apart. There, at one mean-value k-point, away from Γ, VASP relaxed 13 defect structures with PBEsol, and then, with r²SCAN, the best at each charge that the defect held. A relaxation stops, often at its first step in the second functional, once it is predicted to gain under 4 meV more in the first or 8 meV in the second, and that gain is counted. One that runs out of steps may have up to 50 meV left. The size correction (after Kumagai and Oba) uses a static permittivity of 23.", "Aligned by the mean electrostatic potential, HSE06's valence-band top lies 0.24 eV below r²SCAN's, and its conduction-band bottom 0.09 eV above r²SCAN's, whose gap is 0.93 eV with the supercell's settings. These values leave out spin–orbit coupling, which narrows the ground state's gap by 0.03 eV. Unless it is said below, a deep level stays put while those edges move, so its depth changes by that edge's shift.", "The level (+3/+1) takes more than one electron at once, but there the charge +2 lies 0.04 eV higher, so near that a negative U isn't shown.", "At a charge of −1, it has 1 Sb at 2.17 Å and 3 Ir at 2.62 to 2.66 Å, where Te had 3 Ir at 2.69 Å and 1 Sb at 2.81 Å. At a charge of 0, with one unpaired electron and 63% of the atoms' spin on one N, it has 2 Ir at 2.27 to 2.32 Å and 1 Sb at 2.27 Å, where Te had 3 Ir at 2.69 Å and 1 Sb at 2.81 Å (of which 1 Ir is now 3.49 Å away), and lies 0.7 Å off the site. At a charge of +1, it has 2 Ir at 2.02 to 2.10 Å and 1 Sb at 2.51 Å, where Te had 3 Ir at 2.69 Å and 1 Sb at 2.81 Å (of which 1 Ir is now 3.58 Å away), and lies 0.8 Å off the site. At a charge of +3, it has 2 Ir at 1.86 to 1.89 Å, where Te had 3 Ir at 2.69 Å and 1 Sb at 2.81 Å (of which 1 Ir is now 3.70 Å away and 1 Sb is now 3.37 Å away), and lies 1.0 Å off the site.", "At a charge of 0 the defect can capture an electron from the conduction-band bottom, which frees 0.67 eV. The atoms then move, by 5.8 amu^½ Å in mass-weighted distance, and give 0.52 eV to phonons, so the emission peaks at 0.15 eV. Of that relaxation, 0.02 eV is the correction for the cell's size, mostly for the ions' polarisation beyond it. The motion and its forces are only those within the cell. By the forces that set off that motion, the phonons' mean energy is 23 meV, and so the Huang–Rhys factor is 22. That makes the band 0.26 eV wide at half its height in the cold, and 0.40 eV at 300 K. The two states' parabolas cross 0.01 eV up, which is the classical barrier to capture without light. Any error in HSE06's gap passes into these energies. Stiff modes rule the phonons' mean energy, so the Huang–Rhys factor is a lower bound. By these energies so much of what the capture frees goes to phonons that it would hardly give light, so its peak and width are only for information. In our tests in GaN, this method's emission peaks were 0.15 to 0.9 eV too low.", "That near the valence-band top, and at so high a charge, (+3/+1) may not lie in the gap at all, given the error of the correction for the cell's size.", "The level (+3/+1) lies inside r²SCAN's own valence band, and would leave the gap if it moved with that edge to HSE06's. Only the nearest neighbours are listed, so longer bonds may be left out.", "Another form of this crystal is 4 meV per atom lower, so this one may be unstable to a distortion that this supercell can't hold.", "The remaining notes are on the crystal's structure and ground state.", "Without spin–orbit coupling, a narrow gap in r²SCAN of a compound of Sb, Te, Hg or Tl can be too wide as well as too narrow."]}, "run_times": {"this_property": ["Our DFT code, r²SCAN single point (12 atoms, 32 k-points): 9 s on 4 vCPUs (AMD EPYC).", "Our DFT code, HSE06 single point with band energies (12 atoms, 54 k-points, bands at 3 k-points): 92 s on 16 vCPUs (AMD EPYC).", "Our DFT code, r²SCAN single point with band energies (12 atoms, 5×5×5 k-mesh, bands at 4 k-points): 13 s on 4 vCPUs (AMD EPYC).", "Our DFT code, r²SCAN DFPT Γ-point phonons, permittivity and Born charges with their ground state (12 atoms, 5×5×5 k-mesh, further k-points of its own for the field's response): 53 s on 16 vCPUs (AMD EPYC).", "pydefect, finite-size charge corrections, 16 runs: 2 to 3 s each on 4 vCPUs (AMD EPYC), summing to 40 s.", "Its runs, timed or not, include those on the perfect crystal, and any on an element, but not those behind its hull of competing phases."]}}